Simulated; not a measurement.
{"formula": "Ca2LaIrO6", "space_group": "P2_1/c", "property": "magnetic ground state among collinear orders", "method": {"name": "r²SCAN", "program": "dft", "known_error": "On oxides and halides that come out as metals without a U in our tests, it told rightly whether a magnet has a net moment or is an antiferromagnet in 25 of 44, and gave moments to 32 of 38 that have no magnetic order. Its competing phases and elements may have used one too. Put on one zero, their energies agreed within 0.13 meV per atom in nine of ten, but about one magnetic run in fifty ended in another state."}, "notes": ["The moments are spins alone, and a site's is that within a sphere whose radius is about 0.4 of its atom's shortest bond. That holds only a third to three quarters of a 4d or 5d ion's spin.", "A label such as O1 counts that element's sites, in the structure's order.", "The values with spin–orbit coupling rest on a further run, with no atom moved and the spins started along c. All the others leave it out.", "Without a U, r²SCAN can turn an insulating oxide or halide with moments into a metal.", "The magnetic orders were compared without spin–orbit coupling, which is strong on Ir, and can change which is lowest.", "r²SCAN can give a metal moments that are too large, or that the real one lacks, and can choose the wrong order."], "caution": "Some of these results are doubtful; see the notes after them.", "values": {"magnetic_order": "ferromagnetic", "kind_of_order_is_decided_in_this_method": false, "net_moment_μB_per_formula_unit": 2.0, "magnetisation_T": 0.17, "site_moments_μB": {"Ir": 0.87, "O1": 0.06, "O2": 0.07, "O3": 0.18}, "spin_polarisation_at_fermi_level_percent": -100, "whole_band_gap_of_the_insulating_spin_eV": 3.09, "with_spin_orbit": {"sizes_of_spin_moments_μB": {"Ir": 0.77, "O": 0.09}, "net_spin_moment_μB_per_formula_unit": 1.79}, "without_it_on_the_same_k_points": {"sizes_of_spin_moments_μB": {"Ir": 0.87, "O": {"from": 0.06, "to": 0.18}}, "net_spin_moment_μB_per_formula_unit": 2.0}, "list_of_orders": [{"order": "parallel spins", "energy_meV_per_magnetic_atom": 0}, {"order": "spins opposed in all of the Ir–Ir pairs at 5.61 Å, all at 5.77 Å and none at 5.96 Å", "energy_meV_per_magnetic_atom": 0.3}, {"order": "spins opposed in all of the Ir–Ir pairs at 5.61 Å, half at 5.77 Å and all at 5.96 Å", "energy_meV_per_magnetic_atom": 3.0}, {"order": "spins opposed in none of the Ir–Ir pairs at 5.61 Å, half at 5.77 Å and all at 5.96 Å", "energy_meV_per_magnetic_atom": 3.2}]}, "structure": {"cell": {"a": 5.609, "b": 5.961, "c": 9.98, "beta": 124.78}, "sites": [["Ca", "4e", 0.244, 0.0519, 0.7341], ["La", "2a", 0, 0, 0], ["Ir", "2d", 0.5, 0, 0.5], ["O", "4e", 0.1558, 0.0732, 0.2744], ["O", "4e", 0.2511, 0.6705, 0.0464], ["O", "4e", 0.4235, 0.2302, 0.0785]], "relaxed_in": "r²SCAN", "starting_structure": "a guess, made by putting other elements into a known structure and scaling its cell"}, "ground_state": {"method": "r²SCAN", "program": "dft", "energy_above_hull_meV_per_atom": 91}, "notes_on_the_results": {"notes": ["By their coarse meshes of k-points, the list's energies can be several meV off.", "The polarisation is averaged over about 0.1 eV, and is negative since it favours the minority spin.", "The crystal's relaxation moved far from the starting structure.", "The magnetic order is undecided, since the lowest states are too close to rank with confidence. One of them has opposed spins and no net moment, and the values are for another.", "This is the lowest state found from nine collinear starts. The list's distances and energies, per Ir, are from rougher runs with fewer k-points, on the structure relaxed from parallel spins. With the two compared states relaxed and with the full k-points, the best other state lies 0.1 meV per Ir higher. The gap depends on the order: in r²SCAN and on the same k-points, another state, with opposed spins and no net moment, has a gap of 0.41 eV. The list leaves out further states, from +4.0 up.", "It is a half-metal, with its gap in the majority spin.", "Spin–orbit coupling takes the ground state's density of states at the Fermi level from 0.06 to 0.11 per eV per atom.", "By the formula's charges, its Ir has four 5d electrons, and in an octahedron spin–orbit coupling usually leaves such an ion with no moment (J = 0). So the real crystal may well have no moments on Ir, and no order of them. In our tests K₂OsBr₆ and Ba₂YIrO₆ kept their moments even with the coupling, though both are really non-magnetic (Warzanowski et al., doi:10.1103/PhysRevB.108.125120, 2023; and Hammerath et al., arXiv:1707.06027, 2017)."]}}